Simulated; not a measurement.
{"formula": "RbK2CrF6", "space_group": "P2_1/c", "property": "relaxed structure and formation energy", "method": {"name": "r²SCAN+U (U = 1 eV on Cr)", "program": "dft", "known_error": "On oxides and halides with a U in our tests, it missed measured formation enthalpies by 0.03 eV per atom and volumes by 1% on average. Its competing phases and elements may have used any of our builds. Put on one zero, their energies agreed within 0.13 meV per atom in nine of ten, but about one magnetic run in fifty ended in another state."}, "notes": ["A learned potential took the relaxation's first steps, and DFT finished it. No distortion of lower symmetry was looked for, except any that an order of spins or orbitals brings, so the crystal may be unstable against one.", "The hull is built from a list of measured and predicted phases of these elements, in the same method. Most of those were relaxed by a learned potential and then loosely by DFT, which in a few left the potential's cell as it was.", "The energies of the metals with a U, and of O₂, F₂ and Cl₂, each have a shift that is fitted to measured formation enthalpies.", "In our tests on fluorides of Cr and Co, the method favoured the metal's higher valence by about 0.2 eV per metal atom, which bears on the energy above the hull.", "A label such as F1 counts that element's sites, in the structure's order.", "The formation energy is relative to bcc Rb, bcc K, Cr's fitted energy and F₂'s fitted energy.", "In our tests on five chlorides and bromides, the gap in r²SCAN with a U was up to 1.5 eV too narrow. We have tested no fluoride, whose gap may be several eV too narrow.", "r²SCAN+U can choose the wrong magnetic order, or give one to a crystal that really has none."], "caution": "Some of these results are doubtful; see the notes after them.", "values": {"formation_energy_eV_per_atom": -3.101, "energy_above_hull_meV_per_atom": 26, "band_gap_eV": 4.25, "gap_is_direct": false, "least_direct_gap_eV": 4.27, "density_g_per_cm3": 3.2, "volume_Å3_per_atom": 17.12, "magnetic_order": "ferromagnetic", "kind_of_order_is_decided_in_this_method": false, "net_moment_μB_per_formula_unit": 3.0, "dimensions_of_bonding": 3, "is_polar": false, "nearest_neighbours_Å": {"Cr–F": 1.92, "K–F": 2.61, "Rb–F": 2.66}, "neighbours": {"Rb": "6 F (2 at 2.66, 2 at 2.72 and 2 at 2.79 Å) [RbF₆ octahedron, angles 82 to 98°]", "K": "8 F at 2.61 to 3.35 Å [1 more F at 3.72 Å]", "Cr": "6 F (4 at 1.92 and 2 at 1.93 Å) [CrF₆ octahedron]", "F1": "1 Cr at 1.92 Å, 3 K (1 at 2.64, 1 at 2.99 and 1 at 3.01 Å) and 1 Rb at 2.66 Å", "F2": "1 Cr at 1.93 Å, 3 K (1 at 2.66, 1 at 2.79 and 1 at 3.35 Å) and 1 Rb at 2.79 Å", "F3": "1 Cr at 1.92 Å, 2 K at 2.61 and 2.64 Å and 1 Rb at 2.72 Å"}, "shortest_distances_of_other_pairs_Å": {"Rb–K": 3.58, "K–Cr": 3.64}, "lowest_mixture_of_other_formulas": [{"formula": "K3CrF6", "space_group": "P2_1/c", "share_of_atoms": 0.5, "formation_energy_eV_per_atom": -3.123, "structure_is_by_analogy": true}, {"formula": "Rb2KCrF6", "space_group": "I4/m", "share_of_atoms": 0.5, "formation_energy_eV_per_atom": -3.132, "structure_is_from": "the Materials Project"}], "energy_above_that_mixture_meV_per_atom": 26}, "structure": {"cell": {"a": 6.102, "b": 6.455, "c": 10.556, "beta": 124.59}, "sites": [["Rb", "2a", 0, 0, 0], ["K", "4e", 0.2257, 0.0537, 0.7436], ["Cr", "2d", 0.5, 0, 0.5], ["F", "4e", 0.2022, 0.1616, 0.4585], ["F", "4e", 0.2748, 0.7425, 0.9226], ["F", "4e", 0.4091, 0.0633, 0.2978]], "relaxed_in": "r²SCAN+U (U = 1 eV on Cr)", "before_relaxation": {"source": "a calculated one from the Alexandria database", "space_group": "P2_1/c", "cell": {"a": 6.23, "b": 6.532, "c": 10.816, "beta": 124.78}, "sites": [["Rb", "2a", 0, 0, 0], ["K", "4e", 0.2275, 0.0507, 0.7436], ["Cr", "2d", 0.5, 0, 0.5], ["F", "4e", 0.2006, 0.1632, 0.4567], ["F", "4e", 0.2754, 0.7446, 0.924], ["F", "4e", 0.4082, 0.0617, 0.2979]]}}, "notes_on_the_results": {"notes": ["The lowest orders that were compared lie within 1 meV per magnetic atom of each other, so in this method the crystal would order only below about 10 K, if at all, unless other pairs of spins couple more strongly.", "Another structure of this formula, one from the Materials Project in space group Fm-3m, lies 57 meV per atom above the crystal.", "The magnetic order is undecided, since the lowest states are too close to rank with confidence.", "Occupations of the d shells' natural orbitals, out of 1 for each spin, with U = 1 eV on Cr: Cr, majority 0.98, 0.97 × 2, 0.24 × 2 and minority 0.20, 0.19, 0.09 × 3.", "The band gap is indirect, from the zone-boundary point k = (0.5, 0, 0) to the zone-boundary point k = (0.5, 0.5, −0.5). Both edges of the gap belong to the majority spin. The least direct gap within one spin lies at the zone-boundary point k = (0.5, 0.5, −0.5). Here k is in the reciprocal axes of the conventional cell."]}, "run_times": {"relaxation_and_ground_state": ["The learned potential PET-OMat, first guess at the structure, which DFT may not use (20 atoms): 9 s on 4 vCPUs (Intel Xeon).", "r²SCAN+U single point, 7 runs (20 atoms): from 25 s (36 k-points, light settings) to 36 s (36 k-points, spin-polarised) on 4 vCPUs (Intel Xeon), summing to 3.5 min.", "r²SCAN+U single point, 11 runs (spin-polarised): from 11 s (20 atoms, 36 k-points, light settings) to 99 s (40 atoms, 60 k-points) on 16 vCPUs (Intel Xeon), summing to 5.8 min.", "r²SCAN+U relaxation (20 atoms, 36 k-points, spin-polarised, 5 steps): 16 s on 16 vCPUs (Intel Xeon).", "r²SCAN+U single point with band energies, 2 runs (20 atoms, 120 k-points, spin-polarised): 22 s (bands at 34 k-points) and 48 s (bands at 78 k-points) on 16 vCPUs (Intel Xeon).", "Together these used 2.2 vCPU-hours."]}}